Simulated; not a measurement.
{"material": "amorphous Si₈₂H₁₈ at 2.341 g/cm³", "family": "covalent amorphous films", "design": {"base": "Si", "second": "H", "second_percent": 18, "third": null, "third_percent": 0, "fourth": null, "fourth_percent": 0, "packing": 104}, "nominal_atomic_percent": {"H": 18.0, "Si": 82.0}, "method": "One cell of this glass, which learned potentials quenched from the melt and DFT then relaxed. One cell's values scatter about the glass's. Springs hindered gas molecules from forming while it was hot, and where there is Si they also hinder any O from bonding to C or H. The density is an input. So fast a quench leaves far more dangling bonds than a real film has, and the composition may really crystallise or unmix. VASP then calculated the cells in r²SCAN+rVV10 at one k-point, without spin. A cell counts as relaxed if no force is over 0.15 eV/Å. A learned potential proposes how the ions follow a strain or a field, and directions in which it slides are pinned. That can leave one cell's modulus a fifth too high. The moduli are Voigt's averages, an upper bound. Neighbours are counted within 0.4 Å of the sum of their covalent radii but not across four-membered rings, and their means are over the atoms other than hydrogen. The mean bond length averages each kind of bond's median, and leaves out bonds to hydrogen. The formation energy is from the elements' crystals and molecules, whose runs had their own cutoff and k-meshes, with no correction. The electrons' responses are plain r²SCAN's. The spectrum is of independent electrons on a finer mesh, with the empty bands raised by HSE06's shift. The index is at 633 nm, from ε∞ in a finite field, with that spectrum's dispersion. A defect's absorption can pull a cell's index below √ε∞.", "check_against_measurements": {"summary": "Against measurements on deposited films, at their measured densities, this method's mean error, and its root-mean-square error in a change, were: Young's modulus 15% high and 31% (9 cases, and 4 with no value); index 31% high and 76% (10 cases, and 7 with no value); dielectric constant κ 4% low and 23% (13 cases, and 1 with no value). Over amorphous materials of all sorts, they were 1% high and 2% for 50 bond lengths, and 1% high and 13% for 53 coordination numbers. The index did no better than predicting no change. No formation energy or thermal conductivity was compared.", "properties": {"Young's modulus": {"bar": "missed, with an error in a change of 31%, against a bar of 22% and 143% for predicting no change", "least_change_taken_as_resolved": "37%"}, "dielectric constant κ": {"bar": "missed, with an error in a change of 23%, against a bar of 15% and 40% for predicting no change", "least_change_taken_as_resolved": "27%"}, "mean bond length": {"bar": "missed, with an error in a change of 2.7% among films, against a bar of 2% and 22% for predicting no change", "least_change_taken_as_resolved": "4%"}, "mean coordination number": {"bar": "missed, with an error in a change of 13% (15% among films), against a bar of 10% and 69% for predicting no change", "least_change_taken_as_resolved": "17%"}}, "failed": {"refractive index": "an error in a change of 76%, against a bar of 3.5% and 18% for predicting no change"}}, "atoms_in_the_cell": {"H": 20, "Si": 91}, "density_g_per_cm3": 2.341, "youngs_modulus_gpa": 105.178, "mean_coordination": 4.011, "mean_bond_length_angstrom": 2.319, "formation_energy_ev_per_atom": 0.251, "pressure_gpa": 5.524, "bulk_modulus_gpa": 77.879, "shear_modulus_gpa": 41.249, "hse06_gap_between_levels_at_gamma_ev": 0.459, "failures": ["It gave no response to a field. Its gap in r²SCAN is under 0.25 eV, which is too narrow for a finite field."], "structure_from_the_learned_potential": {"cubic_cell_side_angstrom": 12.225, "positions_angstrom": {"H": [[9.617, 11.573, 4.04], [9.912, 10.983, 6.324], [9.494, 7.57, 0.299], [10.281, 11.102, 9.044], [10.843, 8.865, 10.539], [11.315, 0.017, 2.769], [8.889, 10.007, 7.746], [11.394, 10.272, 0.969], [8.029, 11.597, 5.474], [7.141, 11.998, 10.924], [8.364, 10.289, 11.85], [6.034, 10.149, 11.253], [7.763, 8.703, 2.554], [7.86, 11.026, 1.832], [10.121, 10.489, 1.967], [6.375, 10.802, 6.868], [9.327, 5.967, 2.144], [10.864, 12.088, 0.475], [11.628, 7.452, 12.056], [7.193, 10.418, 4.003]], "Si": [[0.804, 2.936, 6.194], [8.924, 8.484, 3.759], [7.441, 5.712, 5.3], [10.587, 5.173, 8.41], [7.752, 1.603, 3.322], [2.783, 0.793, 8.721], [5.308, 5.394, 10.581], [3.765, 10.957, 8.66], [6.103, 6.318, 1.671], [4.854, 0.033, 4.756], [5.604, 0.676, 0.894], [6.556, 8.521, 1.443], [4.845, 2.514, 12.023], [9.389, 3.641, 7.068], [6.447, 5.25, 7.336], [11.985, 6.772, 1.104], [2.733, 5.662, 5.527], [10.704, 7.457, 7.863], [8.48, 3.419, 10.299], [2.573, 0.06, 4.762], [1.589, 4.904, 9.788], [0.741, 0.111, 9.511], [5.94, 1.19, 6.413], [1.385, 3.639, 11.689], [11.738, 7.561, 5.803], [5.697, 5.495, 3.739], [4.014, 11.276, 0.567], [7.872, 0.239, 1.449], [7.818, 5.004, 0.988], [10.656, 2.781, 1.722], [4.219, 4.764, 7.071], [5.035, 8.268, 7.942], [0.487, 4.61, 7.811], [11.846, 2.084, 9.883], [5.73, 10.273, 4.212], [4.14, 7.024, 4.431], [8.761, 3.599, 2.754], [8.706, 8.538, 7.842], [11.314, 5.707, 4.47], [11.584, 1.187, 5.614], [11.685, 4.469, 0.395], [11.955, 8.645, 9.561], [1.014, 1.382, 11.644], [4.282, 6.133, 0.257], [5.475, 1.478, 3.064], [4.557, 3.464, 3.732], [7.198, 11.923, 9.447], [7.767, 7.931, 5.716], [10.346, 6.891, 2.745], [1.126, 4.428, 4.375], [1.771, 1.237, 2.932], [5.485, 8.453, 5.656], [12.019, 9.579, 4.626], [9.737, 1.4, 6.925], [7.452, 3.414, 8.253], [2.232, 9.887, 7.254], [3.432, 10.044, 10.858], [11.384, 11.132, 6.194], [4.477, 2.84, 5.933], [9.854, 0.947, 0.448], [9.36, 4.487, 4.872], [8.019, 0.857, 5.51], [9.701, 1.514, 10.496], [2.943, 7.927, 11.863], [2.482, 3.435, 2.77], [10.155, 10.348, 3.431], [8.937, 6.496, 11.653], [3.267, 4.069, 0.692], [6.68, 3.824, 11.619], [3.734, 4.366, 9.261], [0.194, 10.519, 8.143], [7.238, 9.352, 11.603], [4.21, 2.19, 9.813], [11.719, 1.361, 3.278], [3.019, 8.613, 3.231], [2.05, 10.034, 4.864], [2.732, 7.872, 8.207], [10.259, 4.889, 10.731], [1.89, 12.173, 1.035], [2.622, 1.585, 6.521], [7.972, 7.863, 10.002], [1.309, 6.642, 6.906], [6.117, 1.558, 8.641], [4.734, 9.74, 2.182], [6.281, 6.745, 9.063], [1.571, 8.207, 1.491], [9.371, 0.035, 8.815], [5.928, 10.414, 8.233], [0.627, 10.219, 0.807], [1.122, 10.37, 10.792], [1.593, 7.237, 10.114]]}}, "structure_relaxed_by_dft": {"cubic_cell_side_angstrom": 12.225, "positions_angstrom": {"H": [[9.565, 11.603, 3.982], [9.908, 11.016, 6.221], [9.535, 7.584, 0.311], [10.213, 11.028, 9.084], [10.814, 8.812, 10.527], [11.349, 0.01, 2.736], [8.867, 10.01, 7.693], [11.387, 10.216, 0.931], [8.037, 11.566, 5.474], [7.128, 11.986, 10.974], [8.42, 10.232, 11.923], [6.038, 10.14, 11.333], [7.817, 8.723, 2.562], [7.822, 11.026, 1.846], [10.061, 10.442, 1.925], [6.445, 10.772, 6.913], [9.319, 5.964, 2.164], [10.82, 12.048, 0.474], [11.67, 7.438, 12.048], [7.21, 10.436, 4.008]], "Si": [[0.802, 2.933, 6.193], [8.983, 8.494, 3.796], [7.48, 5.687, 5.312], [10.577, 5.189, 8.394], [7.758, 1.607, 3.349], [2.732, 0.786, 8.727], [5.346, 5.414, 10.587], [3.74, 10.965, 8.623], [6.102, 6.325, 1.708], [4.843, 0.013, 4.783], [5.58, 0.701, 0.928], [6.563, 8.525, 1.494], [4.825, 2.531, 12.038], [9.376, 3.598, 7.09], [6.437, 5.253, 7.337], [12.014, 6.747, 1.1], [2.73, 5.69, 5.537], [10.752, 7.467, 7.86], [8.488, 3.402, 10.301], [2.556, 0.063, 4.76], [1.598, 4.936, 9.782], [0.676, 0.077, 9.478], [5.945, 1.178, 6.43], [1.442, 3.643, 11.655], [11.723, 7.561, 5.764], [5.722, 5.48, 3.768], [3.99, 11.308, 0.578], [7.847, 0.242, 1.462], [7.803, 5.027, 0.976], [10.624, 2.773, 1.667], [4.199, 4.77, 7.089], [5.021, 8.273, 7.976], [0.482, 4.591, 7.828], [11.84, 2.108, 9.771], [5.747, 10.264, 4.227], [4.175, 7.022, 4.46], [8.753, 3.607, 2.734], [8.753, 8.538, 7.856], [11.319, 5.671, 4.466], [11.555, 1.219, 5.576], [11.706, 4.44, 0.356], [11.988, 8.71, 9.596], [1.002, 1.4, 11.582], [4.313, 6.185, 0.251], [5.473, 1.484, 3.105], [4.562, 3.468, 3.763], [7.158, 11.923, 9.494], [7.792, 7.907, 5.736], [10.366, 6.872, 2.739], [1.129, 4.434, 4.38], [1.766, 1.272, 2.942], [5.506, 8.453, 5.684], [12.024, 9.558, 4.55], [9.735, 1.358, 6.953], [7.434, 3.42, 8.262], [2.207, 9.901, 7.207], [3.425, 10.086, 10.859], [11.387, 11.15, 6.086], [4.483, 2.838, 5.964], [9.819, 0.923, 0.399], [9.388, 4.433, 4.879], [8.023, 0.831, 5.521], [9.726, 1.503, 10.447], [2.975, 7.97, 11.854], [2.5, 3.472, 2.778], [10.166, 10.391, 3.395], [8.959, 6.517, 11.659], [3.276, 4.131, 0.697], [6.682, 3.809, 11.62], [3.752, 4.384, 9.288], [0.15, 10.537, 8.044], [7.254, 9.342, 11.645], [4.183, 2.188, 9.819], [11.692, 1.384, 3.242], [3.052, 8.583, 3.22], [2.06, 10.019, 4.833], [2.714, 7.902, 8.219], [10.256, 4.894, 10.714], [1.841, 12.19, 1.051], [2.62, 1.583, 6.528], [7.988, 7.886, 10.011], [1.297, 6.65, 6.914], [6.105, 1.557, 8.67], [4.729, 9.76, 2.188], [6.308, 6.762, 9.058], [1.594, 8.186, 1.487], [9.331, 12.202, 8.826], [5.906, 10.414, 8.261], [0.629, 10.211, 0.844], [1.111, 10.374, 10.83], [1.577, 7.265, 10.138]]}}, "run_times": ["melt and quenches on learned NEPs in LAMMPS, and an anneal on PET-MAD-S 1.6, 6 runs (111 to 112 atoms): 2,718 to 5,247 s each on 4 vCPUs (AMD EPYC, Intel Xeon).", "r²SCAN+rVV10 relaxation in VASP, 6 runs (111 to 112 atoms): 249 to 949 s each on 16 vCPUs (AMD EPYC).", "r²SCAN response to a field in VASP, with no result, 3 runs: 35 to 54 s each on 16 vCPUs (AMD EPYC).", "r²SCAN+rVV10 elastic constants in VASP, 6 runs (111 to 112 atoms): 402 to 970 s each on 16 vCPUs (AMD EPYC, Intel Xeon).", "HSE06 levels in VASP, 4 runs (111 to 112 atoms): 66 to 146 s each on 16 vCPUs (AMD EPYC, Intel Xeon).", "r²SCAN optical spectrum in VASP, 4 runs (111 to 112 atoms): 218 to 480 s each on 16 vCPUs (AMD EPYC, Intel Xeon).", "r²SCAN response to a field in VASP (112 atoms): 1,764 s on 16 vCPUs (AMD EPYC).", "r²SCAN+rVV10 force constants in VASP (112 atoms): 464 s on 16 vCPUs (Intel Xeon)."]}